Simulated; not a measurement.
{"formula": "Sc2Ru3Si", "space_group": "P6_3/mmc", "property": "relaxed structure and formation energy", "method": {"name": "r²SCAN", "program": "dft", "known_error": "On alloys and other crystals with few anions or none in our tests, it missed measured formation enthalpies by 0.05 eV per atom and volumes by 1.5% on average. Its competing phases and elements may have used any of our builds. Put on one zero, their energies agreed within 0.13 meV per atom in nine of ten, but about one magnetic run in fifty ended in another state."}, "notes": ["A learned potential took the relaxation's first steps, and DFT finished it. No distortion of lower symmetry was looked for, except any that an order of spins or orbitals brings, so the crystal may be unstable against one.", "The hull is built from a list of measured and predicted phases of these elements, in the same method. Most of those were relaxed by a learned potential and then loosely by DFT, which in a few left the potential's cell as it was.", "In our tests the cohesive energies of 22 transition metals missed by 0.4 eV per atom on average, and a compound carries its elements' errors in proportion.", "The states at the Fermi level are averaged over about 0.1 eV.", "The formation energy is relative to hcp Sc (ferromagnetic in r²SCAN, unlike the real metal; the moments lower that metal by about 40 meV per Sc atom), hcp Ru and diamond Si.", "Our list of phases has no other structure of this formula, so none was compared.", "The calculation leaves out spin–orbit coupling, which is strong on Ru, and can change or remove the moments, and with them the order and any gap.", "r²SCAN can give a metal moments that are too large, or that the real one lacks, and can choose the wrong order."], "caution": "Some of these results are doubtful; see the notes after them.", "structure": {"cell": {"a": 5.287, "c": 7.846}, "sites": [["Sc", "4f", "1/3", "2/3", 0.0641], ["Ru", "6h", 0.8291, 0.6582, 0.25], ["Si", "2a", 0, 0, 0]], "relaxed_in": "r²SCAN", "before_relaxation": {"source": "a calculated one from the Alexandria database", "space_group": "P6_3/mmc", "cell": {"a": 5.344, "c": 7.763}, "sites": [["Sc", "4f", "1/3", "2/3", 0.0635], ["Ru", "6h", 0.8291, 0.6582, 0.25], ["Si", "2a", 0, 0, 0]]}}, "values": {"formation_energy_eV_per_atom": -0.618, "energy_above_hull_meV_per_atom": 69, "cohesive_energy_eV_per_atom": 5.89, "band_gap_eV": 0.0, "states_at_fermi_level_per_eV_per_atom": 0.65, "unenhanced_sommerfeld_coefficient_mJ_per_K2_per_mol_of_atoms": 1.54, "density_g_per_cm3": 7.36, "volume_Å3_per_atom": 15.83, "magnetic_order": "ferromagnetic", "kind_of_order_is_decided_in_this_method": false, "net_moment_μB_per_formula_unit": 1.82, "dimensions_of_bonding": 3, "is_polar": false, "nearest_neighbours_Å": {"Ru–Si": 2.51, "Sc–Ru": 2.88}, "neighbours": {"Sc": "9 Ru (3 at 2.88 and 6 at 3.02 Å), 4 Sc (1 at 2.92 and 3 at 3.21 Å) and 3 Si at 3.09 Å", "Ru": "2 Si at 2.51 Å, 4 Ru (2 at 2.58 and 2 at 2.71 Å) and 6 Sc (2 at 2.88 and 4 at 3.02 Å) [icosahedron]", "Si": "6 Ru at 2.51 Å and 6 Sc at 3.09 Å [icosahedron]"}, "shortest_distances_of_other_pairs_Å": {"Si–Si": 3.92}, "lowest_mixture_of_other_formulas": [{"formula": "ScRu2", "space_group": "P6_3/mmc", "share_of_atoms": 0.5, "formation_energy_eV_per_atom": -0.404, "structure_is_from": "the Materials Project"}, {"formula": "ScRuSi", "space_group": "P-62m", "share_of_atoms": 0.5, "formation_energy_eV_per_atom": -0.969, "structure_is_from": "the Materials Project"}], "energy_above_that_mixture_meV_per_atom": 69}, "notes_on_the_results": {"notes": ["The relaxed crystal is itself among the listed phases, one built by analogy with a form of Sc₂Fe₃Si.", "The magnetic order is undecided, since the lowest states are too close to rank with confidence."]}, "run_times": {"relaxation_and_ground_state": ["The learned potential PET-MAD, first guess at the structure, which DFT may not use (12 atoms): 12 s on 4 vCPUs (AMD EPYC).", "r²SCAN single point, 6 runs (12 atoms): from 12 s (75 k-points, spin-polarised) to 44 s (245 k-points, spin-polarised, light settings) on 4 vCPUs (Intel Xeon), summing to 2.5 min.", "r²SCAN single point, 15 runs (spin-polarised): from 11 s (12 atoms, 700 k-points) to 58 s (24 atoms, 120 k-points, light settings) on 16 vCPUs, summing to 7.3 min.", "r²SCAN relaxation, 3 runs (spin-polarised): from 27 s (12 atoms, 245 k-points, 5 steps) to 64 s (24 atoms, 400 k-points, 4 steps) on 16 vCPUs (Intel Xeon), summing to 2.2 min.", "r²SCAN single point (24 atoms, 120 k-points, spin-polarised, light settings): 1.7 min on 16 vCPUs (Intel Xeon).", "r²SCAN single point with band energies (12 atoms, 800 k-points, bands at 122 k-points, spin-polarised): 39 s on 16 vCPUs (Intel Xeon).", "Together these used 3.4 vCPU-hours."]}}